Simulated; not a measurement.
{"formula": "Tm2CdS4", "space_group": "Fd-3m", "property": "band gap under pressure", "method": {"name": "r²SCAN, from cells of slightly less and more volume with the shape and atoms relaxed, at 0 K", "program": "our DFT code", "known_error": "In our tests of r²SCAN on nine mostly stiff crystals without moments, the gap's dE/d ln V was on average 1.0 eV from the measured one and its dE/dP 7 meV per GPa, though a soft crystal's error per GPa can be many times that; none of those tests used our PAW files with 4f in the core."}, "notes": ["With 4f held in the core, the band edges are those of the other electrons, and the real crystal may have a 4f level between them.", "The remaining notes are on the crystal's structure and ground state.", "Tm is calculated as trivalent, with its 4f electrons held in the core, so their moment and levels are left out. Its PAW file is pslibrary's, regenerated with an added f projector that was set by agreement with VASP.", "Tm's empty 4f level may really lie below the conduction band, and narrow the gap.", "The gap in r²SCAN is typically 20 to 30% too narrow, by our tests."], "caution": "Some of these results are doubtful; see the notes after them.", "values": {"gap_slope_with_pressure_meV_per_GPa": -12.5, "gap_slope_with_log_volume_eV": 0.89, "least_direct_gap_slope_with_log_volume_eV": 0.89, "hydrostatic_bulk_modulus_GPa": 71.7}, "structure": {"origin_choice": 2, "cell": {"a": 11.113}, "sites": [["Tm", "16c", 0, 0, 0], ["Cd", "8b", 0.375, 0.375, 0.375], ["S", "32e", 0.2422, 0.2422, 0.2422]], "relaxed_in": "r²SCAN", "starting_structure": "a calculated one from the Materials Project"}, "ground_state": {"method": "r²SCAN", "program": "our DFT code", "energy_above_hull_meV_per_atom": 0, "band_gap_eV": 1.61, "magnetic_order_without_4f_moments": "none"}, "notes_on_the_results": {"notes": ["With 2% less and more volume (steps of 0.02 in ln V), and the shape and atoms relaxed, the pressure changes by +1.50 and −1.37 GPa, which is a bulk modulus of 71.7 GPa.", "The r²SCAN gap changes by −21 meV when squeezed and by +15 meV when stretched, so dE/d ln V is 0.89 eV and dE/dP is −12.5 meV per GPa.", "The gap stays direct, so the least direct gap has nearly the same slope.", "A slope of under 1 eV in the volume is within the method's error, so even its sign is unsure.", "The remaining notes are on the crystal's structure and ground state.", "Learned potentials relaxed some other structures of this formula and put them higher, and DFT didn't calculate them, so one may still be lower."]}, "run_times": {"this_property": ["Our DFT code, r²SCAN relaxation in a fixed cell, 3 runs (14 atoms, 5×5×5 k-mesh): from 7 s (1 step) to 11 s (3 steps) on 16 vCPUs (AMD EPYC), summing to 27 s.", "Our DFT code, r²SCAN single point with band energies, 3 runs (14 atoms, 3×3×3 k-mesh, bands at 8 k-points): 7 to 9 s each on 4 vCPUs (AMD EPYC), summing to 24 s.", "Together these used 8.8 vCPU-minutes."]}}